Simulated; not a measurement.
{"formula": "La2Pd9Sn4", "space_group": "P-3m1", "property": "relaxed structure and formation energy", "method": {"name": "r²SCAN", "program": "dft", "known_error": "On alloys and other crystals with few anions or none in our tests, it missed measured formation enthalpies by 0.05 eV per atom and volumes by 1.5% on average. Its competing phases and elements may have used any of our builds. Put on one zero, their energies agreed within 0.13 meV per atom in nine of ten, but about one magnetic run in fifty ended in another state."}, "notes": ["A learned potential took the relaxation's first steps, and DFT finished it. No distortion of lower symmetry was looked for, except any that an order of spins or orbitals brings, so the crystal may be unstable against one.", "The values with spin–orbit coupling rest on a further run, with no atom moved. All the others leave it out.", "The hull is built from a list of measured and predicted phases of these elements, in the same method. Most of those were relaxed by a learned potential and then loosely by DFT, which in a few left the potential's cell as it was.", "In our tests the cohesive energies of 22 transition metals missed by 0.4 eV per atom on average, and a compound carries its elements' errors in proportion.", "The states at the Fermi level are averaged over about 0.1 eV.", "A label such as Pd1 counts that element's sites, in the structure's order.", "The formation energy is relative to double hcp La, fcc Pd (ferromagnetic in r²SCAN, unlike the real metal; the moments lower that metal by about 10 meV per Pd atom) and grey Sn.", "Our list of phases has no other structure of this formula, so none was compared.", "r²SCAN puts grey tin, the reference for Sn, about 0.1 eV per atom too far below white tin, the metal (against the real difference in Mehl et al., arXiv:2010.07168). So a metal's formation energy can be about 0.1 eV too high for each Sn atom, as our fit to measured intermetallics also finds, with a wide scatter. That changes its energy above the hull only where elemental Sn is a competing phase."], "structure": {"cell": {"a": 4.541, "c": 16.794}, "sites": [["La", "2d", "1/3", "2/3", 0.2529], ["Pd", "1a", 0, 0, 0], ["Pd", "2c", 0, 0, 0.1624], ["Pd", "2c", 0, 0, 0.3564], ["Pd", "2d", "1/3", "2/3", 0.0611], ["Pd", "2d", "1/3", "2/3", 0.4453], ["Sn", "2d", "1/3", "2/3", 0.6023], ["Sn", "2d", "1/3", "2/3", 0.8967]], "relaxed_in": "r²SCAN", "before_relaxation": {"source": "a calculated one from the Alexandria database", "space_group": "P-3m1", "cell": {"a": 4.585, "c": 16.781}, "sites": [["La", "2d", "1/3", "2/3", 0.2533], ["Pd", "1a", 0, 0, 0], ["Pd", "2c", 0, 0, 0.1649], ["Pd", "2c", 0, 0, 0.3522], ["Pd", "2d", "1/3", "2/3", 0.0624], ["Pd", "2d", "1/3", "2/3", 0.4441], ["Sn", "2d", "1/3", "2/3", 0.6036], ["Sn", "2d", "1/3", "2/3", 0.8958]]}}, "values": {"formation_energy_eV_per_atom": -0.646, "energy_above_hull_meV_per_atom": 98, "cohesive_energy_eV_per_atom": 4.5, "band_gap_eV": 0.0, "states_at_fermi_level_per_eV_per_atom": 0.51, "unenhanced_sommerfeld_coefficient_mJ_per_K2_per_mol_of_atoms": 1.2, "density_g_per_cm3": 9.47, "volume_Å3_per_atom": 19.99, "magnetic_order": "none", "formation_energy_with_spin_orbit_eV_per_atom": -0.642, "band_gap_with_spin_orbit_eV": 0.0, "states_at_fermi_level_with_spin_orbit_per_eV_per_atom": 0.51, "dimensions_of_bonding": 3, "is_polar": false, "nearest_neighbours_Å": {"Pd–Sn": 2.64, "Pd–Pd": 2.73, "La–Pd": 3.03}, "neighbours": {"La": "8 Pd at 3.03 to 3.23 Å and 6 Sn (3 at 3.57 and 3 at 3.63 Å)", "Pd1": "8 Pd (2 at 2.73 and 6 at 2.81 Å) and 6 Sn at 3.14 Å", "Pd2": "5 Pd (1 at 2.73, 3 at 3.13 and 1 at 3.26 Å), 3 Sn at 2.80 Å and 3 La at 3.03 Å", "Pd3": "3 Sn at 2.71 Å, 4 Pd (3 at 3.02 and 1 at 3.26 Å) and 3 La at 3.15 Å", "Pd4 and Pd5": "4 Sn at 2.64 to 2.76 Å, 6 Pd at 2.81 to 3.20 Å and 1 La at 3.22 to 3.23 Å", "Sn1": "7 Pd (1 at 2.64, 3 at 2.71 and 3 at 2.74 Å) and 3 La at 3.57 Å", "Sn2": "10 Pd (7 at 2.72 to 2.80 and 3 at 3.14 Å) and 3 La at 3.63 Å"}, "lowest_mixture_of_other_formulas": [{"formula": "La2Pd9Sn3", "space_group": "Cmcm", "share_of_atoms": 0.56, "formation_energy_eV_per_atom": -0.752, "structure_is_by_analogy": true}, {"formula": "LaPd3Sn2", "space_group": "Pnma", "share_of_atoms": 0.32, "formation_energy_eV_per_atom": -0.813, "structure_is_by_analogy": true}, {"formula": "Pd2Sn", "space_group": "Pnma", "share_of_atoms": 0.12, "formation_energy_eV_per_atom": -0.528, "structure_is_from": "the Materials Project"}], "energy_above_that_mixture_meV_per_atom": 98}, "notes_on_the_results": {"notes": ["No lower state came from starting with parallel spins."]}, "run_times": {"relaxation_and_ground_state": ["The learned potential PET-MAD, first guess at the structure, which DFT may not use (15 atoms): 17 s on 4 vCPUs (AMD EPYC).", "r²SCAN single point, 2 runs (15 atoms): 20 s (144 k-points, light settings) and 28 s (36 k-points, spin-polarised) on 4 vCPUs (Intel Xeon).", "r²SCAN single point, 3 runs (15 atoms): from 10 s (144 k-points, spin-polarised, light settings) to 20 s (363 k-points) on 16 vCPUs (Intel Xeon), summing to 42 s.", "r²SCAN relaxation (15 atoms, 192 k-points, 5 steps): 26 s on 16 vCPUs (Intel Xeon).", "r²SCAN single point with band energies (15 atoms, 225 k-points, bands at 111 k-points): 32 s on 16 vCPUs (Intel Xeon).", "r²SCAN single point with density of states (15 atoms, 98 k-points, 784-point k-mesh for the density of states): 19 s on 16 vCPUs (Intel Xeon).", "r²SCAN+SOC single point with density of states (15 atoms, 98 k-points, 784-point k-mesh for the density of states): 71 s on 16 vCPUs (Intel Xeon).", "Together these used 55 vCPU-minutes."]}}